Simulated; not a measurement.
{"material": "amorphous Ta₃₁Ge₃₀Si₂₄Nb₁₅ oxide", "nominal_atomic_percent": {"Ge": 9.29, "Nb": 4.64, "O": 69.04, "Si": 7.43, "Ta": 9.6}, "how_its_cells_were_made": "The learned potential PET-MAD-S 1.6 cooled 6 melts of about 98 atoms (starting temperature 4100 to 4500 K) at 91 to 99 K/ps, with its pressure corrected to DFT's, to 45% of their starting temperature, and then to 300 K in a few ps. VASP, in r²SCAN+rVV10 without spin, then relaxed each glass's atoms and volume at 0 K. Springs kept the hot anions from pairing. So fast a quench leaves more disorder than a real glass has, and the composition may really crystallise or unmix.", "cell": "Number 1 of 6. One cell's values scatter about the glass's.", "atoms_in_the_cell": {"Ge": 9, "Nb": 5, "O": 67, "Si": 7, "Ta": 9}, "structure": {"method": "A learned potential's quench, last relaxed in r²SCAN+rVV10 by our DFT code.", "cubic_cell_side_angstrom": 11.628, "positions_angstrom": {"Ge": [[7.68, 5.77, 2.08], [0.74, 0.22, 7.84], [9.4, 5.98, 5.69], [1.05, 2.88, 0.16], [3.81, 9.93, 1.62], [7.36, 3.45, 5.93], [4.5, 5.6, 8.65], [5.95, 10.49, 4.16], [6.59, 10.33, 0.12]], "Nb": [[0.45, 5.27, 7.45], [9.24, 3.53, 0.16], [6.8, 5.8, 10.94], [4.84, 8.77, 9.81], [1.09, 5.95, 10.53]], "O": [[7.99, 5.08, 6.28], [3.08, 9.12, 10.43], [11.13, 3.61, 7.22], [4.76, 2.85, 11.15], [9.57, 8.08, 0.33], [6.14, 0.3, 0.62], [6.58, 9.79, 10.11], [8.97, 11.12, 9.16], [0.51, 4.32, 9.24], [0.77, 7.84, 11.18], [10.01, 8.26, 9.37], [1.39, 2.0, 1.6], [1.13, 0.05, 3.31], [5.74, 3.29, 5.2], [8.44, 2.63, 4.84], [0.22, 0.74, 6.26], [7.12, 2.53, 7.39], [8.25, 6.65, 10.11], [4.34, 7.32, 8.6], [7.86, 7.48, 2.29], [1.21, 4.61, 0.28], [10.43, 4.92, 4.69], [4.82, 9.94, 8.27], [1.83, 4.99, 6.11], [8.06, 4.68, 3.33], [0.05, 10.29, 8.14], [7.0, 11.28, 7.4], [10.56, 6.3, 7.01], [5.96, 5.05, 9.39], [5.91, 0.64, 4.02], [3.03, 2.44, 6.44], [9.18, 9.57, 6.66], [7.24, 3.8, 11.21], [11.06, 2.63, 11.14], [2.66, 8.64, 1.39], [10.94, 2.06, 3.99], [4.69, 9.87, 3.11], [7.51, 9.77, 4.1], [2.25, 2.38, 10.63], [9.54, 1.68, 8.02], [4.07, 2.06, 8.8], [1.33, 6.46, 8.62], [0.31, 1.3, 9.1], [7.88, 9.89, 1.16], [6.95, 1.39, 9.99], [10.19, 3.65, 1.86], [9.82, 9.12, 2.76], [2.92, 11.41, 1.33], [5.71, 7.33, 10.75], [3.31, 4.51, 9.45], [2.83, 6.61, 11.15], [9.14, 7.51, 4.96], [10.77, 6.05, 10.63], [6.18, 5.68, 1.16], [5.39, 9.92, 5.71], [9.32, 3.66, 9.83], [4.75, 0.56, 6.77], [3.41, 1.43, 3.24], [5.87, 2.67, 2.02], [11.26, 9.89, 4.9], [8.7, 5.4, 0.64], [4.56, 5.08, 6.96], [8.37, 2.0, 0.71], [9.46, 11.47, 4.41], [5.01, 9.54, 0.39], [2.46, 0.16, 7.8], [3.73, 3.89, 3.98]], "Si": [[8.8, 8.62, 1.63], [5.49, 10.77, 7.07], [2.33, 8.13, 11.51], [3.6, 2.99, 10.03], [3.55, 1.3, 7.49], [2.19, 0.81, 2.36], [9.69, 7.24, 10.6]], "Ta": [[10.79, 2.83, 8.96], [7.8, 1.05, 8.4], [3.46, 4.13, 5.77], [9.88, 9.79, 8.33], [11.3, 0.17, 4.56], [6.42, 2.14, 0.14], [9.37, 9.47, 4.6], [5.06, 2.28, 3.61], [9.76, 3.47, 3.71]]}}, "density": {"method": "The volume that VASP's r²SCAN+rVV10 gave after the learned potential's quench.", "known_error": "It was 4% from the measured density (root mean square) in 45 oxide glasses and dense films.", "caution": "Some of these results are doubtful; see the notes after them.", "g_per_cm3": 4.24, "notes_on_the_results": {"caution": ["In this cell, 7.8% of the volume lies over 2.2 Å from any atom, where another cell of this glass has 1%. Such holes can put the density, the conductivity and the dielectric constants far under a dense film's."]}}, "thermal_conductivity": {"method": "Calculated by the harmonic theory of Allen and Feldman, in r²SCAN+rVV10 without spin, by our plane-wave PAW DFT code. That relaxed the cell's atoms again at its volume, to 0.003 eV/Å, and found its force constants by perturbation theory, at 500 eV and Γ. They were interpolated to 4×4×4 wavevectors, with the long-ranged forces of the Born charges. A mode's diffusivity sums its couplings to the others by the heat flux, and we gave that sum's delta function a Gaussian's standard deviation of 1.2 meV, which is four spacings of the lower half of the modes. The modes have Bose–Einstein statistics, and the structure is frozen at every temperature. Anharmonicity, the long free paths of sound waves, any electrons' heat and a film's interfaces are left out.", "known_error": "It usually reads low, and it failed its check on films. For about 55 bulk oxide glasses at room temperature, it gave a median 0.8 of the measured value, and 0.65 to 1.1 for eight in ten. About a quarter of those were measured as diffusivities, which we multiplied by our own heat capacities. For 19 oxide and nitride films the median was 0.8 too, but that range was 0.5 to 1.6, and it predicted the changes between one laboratory's films no better than assuming none. In–Zn and In–Ga–Zn oxides read 0.45 to 0.75, and no oxide of Hf or Zr could be checked. Other temperatures are nearly unchecked, and the cold values can be much lower still, as Si₃N₄'s was at 100 K.", "at_300_k_w_per_m_k": 0.546, "along_x_y_and_z_at_300_k_w_per_m_k": [0.502, 0.564, 0.572], "by_temperature_w_per_m_k": {"100 K": 0.316, "150 K": 0.408, "200 K": 0.469, "250 K": 0.513, "300 K": 0.546, "400 K": 0.592, "500 K": 0.62, "600 K": 0.638}}, "dielectric_response": {"method": "Perturbation theory in r²SCAN+rVV10 by our DFT code, on a shifted 2×2×2 mesh, with the ions' part from the harmonic modes at Γ. One soft mode can dominate that part in a cell.", "known_error": "These weren't themselves checked against measurements. In 356 oxide cells both constants were a median 2% above those of a method in VASP, whose static constant erred by about 25% against measured oxides. That one was 1.6 to 1.8 times too high for five of nine films with much La or Zr, and only 0.4 to 0.6 of the four highest measured constants, those of Nb₂O₅, SrTa₂O₆, LaLuO₃ and a bismuth borate.", "electronic_dielectric_constant": 3.01, "static_dielectric_constant": 7.92, "mean_born_charges_e": {"Ge": 3.6, "Nb": 5.17, "O": -1.97, "Si": 3.67, "Ta": 5.37}}, "run_times": ["r²SCAN+rVV10 relaxation, perturbation theory with a field and Allen–Feldman sums in our DFT code (97 atoms): 585 s on 16 vCPUs (AMD EPYC)."]}